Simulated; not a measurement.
{"formula": "MnAl6", "space_group": "Cmcm", "property": "magnetocrystalline anisotropy and orbital moments", "method": {"name": "r²SCAN with spin–orbit coupling, in the projected form, by second variation, summed by tetrahedra", "program": "dft", "known_error": "On 20 ferromagnetic metals in our tests, given their measured structures and orders, it had the measured easy direction for 16 and the anisotropy constant within a factor of two for 10, but another order can reverse its sign. r²SCAN has no unique form for spins that can tilt. On 60 random magnets with small cells, in the DFT code but with smearing, older PAW data and coarser k-meshes, the spin–orbit part in its multicollinear form, which we trust less, differed from the projected form's by a median of 21%, and had the other sign for 6. In the projected form, second variation came within 10% of self-consistent runs for 56 of the 58 of those that had both."}, "notes": ["In the calculated order, spins are opposed in all of the Mn–Mn pairs at 4.43 Å and in none at 4.94 Å. The real crystal's pattern can be another.", "The anisotropy is for 0 K, and includes the dipolar energy. We haven't tested the orbital moments against measurements.", "An element's sites are numbered as they come in the structure.", "The remaining notes are on the crystal's structure and ground state.", "r²SCAN can give a metal moments that are too large, or that the real one lacks, and can choose the wrong order."], "values": {"anisotropy_constant_MJ_per_m3": 0.0075, "anisotropy_energy_meV_per_magnetic_atom": 0.005, "easy_axis": "a", "hard_axis": "c", "direction_is_clear_of_the_k_point_error": false, "orbital_moments_μB": {"spins along a": {"Mn": 0.018}, "spins along b": {"Mn": 0.018}}}, "structure": {"cell": {"a": 7.502, "b": 6.427, "c": 8.815}, "sites": [["Mn", "4c", 0, 0.0382, 0.25], ["Al", "8e", 0.1748, 0, 0], ["Al", "8f", 0, 0.3581, 0.1001], ["Al", "8g", 0.1835, 0.7111, 0.25]], "relaxed_in": "r²SCAN", "starting_structure": "a calculated one from the Materials Project"}, "ground_state": {"method": "r²SCAN", "program": "dft", "energy_above_hull_meV_per_atom": 16, "magnetic_order": "antiferromagnetic"}, "notes_on_the_results": {"notes": ["Spin–orbit coupling is added to the collinear state by second variation. In r²SCAN the spin moments within atomic spheres are Mn ±1.63, Al3 ±0.03 μB.", "The easiest direction comes out as a. Spins along b cost 0.0050 meV per magnetic atom more, and along c, the hardest, 0.0162. The barrier between the first two is K = 0.0075 MJ/m³, to within about 0.0381 from the k-points and how they are summed. K is too near its error, so which direction is easier isn't settled.", "In meV per magnetic atom, the energy along b less that along a is made of +0.0038 from spin–orbit coupling in second variation with smearing, +0.0014 from removing the smearing and −0.0003 from the dipolar fields between the atoms (without a sample's shape). Half the change in each element's spin–orbit energy is Mn +0.0065, Al −0.0025. That splits what two elements cause together equally between them, and would add up to the first part if second order were exact.", "Orbital moments are means over a site's atoms, projected on orthogonalised (Löwdin) atomic orbitals, in second variation, and positive where parallel to the atom's spin.", "The dipolar part is summed over the spin density of the run without spin–orbit coupling. It leaves out each atom's field on itself, taking an atom to be all the points that lie nearest to it. With touching spheres as the atoms, it would be +0.0004 meV per magnetic atom, in place of −0.0003.", "In its projected form, r²SCAN sees the spin density only along the direction that is being tested, so a tilt of the spins away from that direction has no exchange field.", "The finest k-mesh has 1,728 points. The directions' energies are summed on it by tetrahedra, which have no smearing but converge more slowly with the k-mesh. The density, the spin and orbital moments and the elements' shares have a Gaussian smearing of 0.1 eV. The PAW data and the cutoff, of 528 eV, are the defaults of the DFT code."]}, "run_times": {"this_property": ["r²SCAN single point (14 atoms, 216 k-points, spin-polarised): 58 s on 4 vCPUs (Intel Xeon).", "NumPy and SciPy, dipolar sum over the spin density: 13 s on 4 vCPUs (Intel Xeon).", "r²SCAN single point with force-theorem magnetic anisotropy, continued from the converged state (14 atoms, 216 k-points, 1,728-point k-mesh for the non-self-consistent bands, spin-polarised): 6.0 min on 4 vCPUs (Intel Xeon).", "Together these used 29 vCPU-minutes."]}}